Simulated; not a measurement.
{"formula": "RbGe3TaO9", "space_group": "P-6c2", "property": "vacancy", "of": {"defect": "O vacancy", "site": ["O", "6k", 0.4031, 0.2641, 0.25], "charge": 0}, "method": {"name": "r²SCAN supercell, relaxed in a fixed cell", "program": "dft", "known_error": "In 25 pure metals the vacancy's energy was 0.3 eV from the measured one on average and up to 1.1 eV off, and O's in twelve oxides 0.8 eV and up to 1.9; no alloy or metallic compound was checked, and of magnetic compounds only two oxides, whose O vacancies were 0.3 and 0.9 eV too high."}, "notes": ["It is in a supercell of 84 atoms that repeats every 10.2 Å.", "In the compound the chemical potential of O is at most its element's, and wherever it is lower, the vacancy costs less by as much.", "Only the neutral defect was calculated, though in a crystal with a gap a charged one may cost less.", "An element's sites are numbered in the order in which the structure lists them.", "The values leave out spin–orbit coupling.", "The remaining notes are on the crystal's structure and ground state.", "In a wide-gap oxide of Ti, V, Nb, Ta, Mo or W, the gap in r²SCAN is typically 0 to 15% below the measured edge of absorption, by our tests."], "values": {"formation_energy_with_its_atom_put_in_its_element_eV": 3.64, "the_same_with_no_atom_moved_eV": 4.38, "element_as": "O₂ molecules", "change_of_net_moment_muB": 0.0}, "structure": {"cell": {"a": 7.071, "c": 10.194}, "sites": [["Rb", "2a", 0, 0, 0], ["Ge", "6k", 0.4539, 0.0441, 0.25], ["Ta", "2c", "1/3", "2/3", 0], ["O", "6k", 0.4031, 0.2641, 0.25], ["O", "12l", 0.1059, 0.4355, 0.1104]], "relaxed_in": "r²SCAN", "starting_structure": "a measured one from the Crystallography Open Database"}, "ground_state": {"method": "r²SCAN", "program": "dft", "energy_above_hull_meV_per_atom": 7, "magnetic_order": "none"}, "notes_on_the_results": {"notes": ["Of the sites that DFT relaxed, the cheapest is O1.", "Relaxing moves the nearest atoms: 2 Ge by 0.25 Å inwards on average. The only distance that shortens by 0.4 Å or more, to under 3.6 Å, is Ge–Ge, from 3.18 to 2.63 Å.", "The crystal's gap in r²SCAN is 4.35 eV, and the vacancy leaves no level deep in it, and no free electrons or holes. Its filled levels lie in the valence band or near it, so any electrons that it frees lie that low, which doesn't rule out a deep donor.", "A learned potential (PET-OMat) gave DFT its first guesses, and found no other low minimum by pushing the atoms around this vacancy. From the undistorted crystal, DFT reached the same energy. Also relaxed: O2, 0.16 eV higher (its largest move is Ge's 0.44 Å and its highest filled level lies about 1.1 eV above the valence band)."]}, "run_times": {"this_property": ["The learned potential PET-OMat, relaxations of a supercell with a vacancy (83 atoms, 2 defect positions): 2.6 min on 16 vCPUs (AMD EPYC).", "r²SCAN relaxation in a fixed cell, 5 runs (2×2×2 k-mesh): from 42 s (83 atoms, 7 steps) to 91 s (83 atoms, 11 steps) on 16 vCPUs (AMD EPYC), summing to 5.0 min.", "r²SCAN single point, 11 runs (83 atoms): from 24 s (2×2×2 k-mesh) to 47 s (3×3×3 k-mesh) on 16 vCPUs (AMD EPYC), summing to 7.4 min.", "r²SCAN single point, 2 runs (28 atoms): 15 s (24 k-points) and 24 s (81 k-points) on 4 vCPUs (AMD EPYC).", "Together these used 4.0 vCPU-hours.", "Its runs, timed or not, include those on the perfect crystal, but not any shared ones behind its element's energy."]}}